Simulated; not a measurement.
{"formula": "Ca2Zn", "space_group": "I4/mcm", "property": "Bader charges", "method": {"name": "r²SCAN, with Bader's analysis of the density", "program": "our DFT code", "known_error": "In our tests on over 100 crystals, our DFT code's and VASP's mean charges of an element differed by 0.01 e in the median, and by about 0.3 e at most, in perchlorates, where our DFT code's match a calculation with all the electrons."}, "notes": ["A Bader charge is not an oxidation state: in a salt it's usually smaller, and in an alloy it also counts how the atoms share the space.", "Our own script averages the atoms' charges, and gives any maximum of the density on a bond between two like atoms of a non-metal or metalloid to those atoms.", "Electrons between the atoms, as in an electride, count as an atom's unless the density has a maximum there."], "structure": {"cell": {"a": 7.481, "c": 6.65}, "sites": [["Ca", "8h", 0.1762, 0.6762, 0], ["Zn", "4a", 0, 0, 0.25]], "relaxed_in": "r²SCAN", "starting_structure": "a calculated one from the Alexandria database"}, "values": {"mean_charges_e": {"Ca": 1.16, "Zn": -2.33}, "mean_basin_volumes_Å3": {"Ca": 19.9, "Zn": 53.2}}, "ground_state": {"method": "r²SCAN", "program": "our DFT code", "energy_above_hull_meV_per_atom": 14, "magnetic_order": "none"}, "notes_on_the_results": {"notes": ["The remaining notes are on the crystal's structure and ground state.", "The crystal lies 14 meV per atom above another structure of this formula, one built by analogy with a form of Ba₂Zn, in space group I4/mmm."]}, "run_times": {"this_property": ["Our DFT code, r²SCAN single point with Bader charges (6 atoms, 8×8×8 k-mesh): 13 s on 4 vCPUs (AMD EPYC)."]}}